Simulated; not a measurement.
{"formula": "V5Fe4Co", "space_group": "P4/mmm", "property": "plasma frequency and Fermi velocity", "method": {"name": "r²SCAN", "program": "The DFT code and BoltzTraP2 26.3.1", "known_error": "In our tests on 28 metals, its plasma frequencies missed the measured ones by 13% in the median and were mostly too high, most of all in the magnets Fe and FeSn, at 1.7 and 2.6 times the measured."}, "notes": ["BoltzTraP2 interpolated the bands from 2640 irreducible k-points. The sums over the Fermi surface are at 300 K, without spin–orbit coupling. The plasma frequency is Drude's, unscreened. All electrons are taken to have one mean free path λ, which isn't calculated. Correlations that make electrons heavier are left out.", "These are the figures of the magnetic order that is given, and can change much with that order.", "The remaining notes are on the crystal's structure and ground state.", "r²SCAN puts the magnetic metals Cr, Fe and Co too low in energy beside many of their compounds, so one that has been made can seem unstable, most of all where that element is among its competing phases.", "r²SCAN can give a metal moments that are too large, or that the real one lacks, and can choose the wrong order."], "structure": {"cell": {"a": 2.929, "c": 14.474}, "sites": [["V", "1a", 0, 0, 0], ["V", "2g", 0, 0, 0.2021], ["V", "2g", 0, 0, 0.4021], ["Fe", "2h", 0.5, 0.5, 0.102], ["Fe", "2h", 0.5, 0.5, 0.3047], ["Co", "1d", 0.5, 0.5, 0.5]], "relaxed_in": "r²SCAN", "starting_structure": "a calculated one from the Alexandria database"}, "values": {"plasma_frequency_eV": 3.81, "rms_fermi_velocity_1e5_m_per_s": 2.84, "resistivity_times_mean_free_path_1e-16_ohm_m2": 10.5, "lowest_plasma_frequency_eV": 2.76, "highest_plasma_frequency_eV": 4.23, "resistivity_times_mean_free_path_along_best_axis_1e-16_ohm_m2": 8.66, "resistivity_times_mean_free_path_along_worst_axis_1e-16_ohm_m2": 18.7, "spin_polarisation_of_current_percent": 44}, "ground_state": {"method": "r²SCAN", "program": "dft", "energy_above_hull_meV_per_atom": 78, "magnetic_order": "ferrimagnetic"}, "notes_on_the_results": {"notes": ["The plasma frequency is 4.23 eV in the ab plane and 2.76 along c, with a root mean square of 3.81.", "The resistivity times λ is 8.66 × 10⁻¹⁶ Ω m² in the ab plane and 18.7 along c, with a harmonic mean of 10.5.", "The mean plasma frequency is 3.23 eV for the majority spin and 2.02 eV for the minority spin, which add in squares. In these sums the two spins have 0.44 and 0.41 states per eV and atom, with root-mean-square velocities of 3.34 and 2.17 × 10⁵ m/s. With one relaxation time, the current's spin polarisation is 44%, in favour of the majority spin."]}, "run_times": {"this_property": ["r²SCAN single point with band energies, 14 runs (10 atoms, 864 k-points, spin-polarised): from 21 s (bands at 77 k-points) to 38 s (bands at 528 k-points) on 16 vCPUs (AMD EPYC), summing to 7.4 min.", "BoltzTraP2, band interpolation and Boltzmann transport, 5 runs (10 atoms): from 7 s (19 bands, 77 irreducible k-points) to 79 s (20 bands, 2,640 irreducible k-points) on 4 vCPUs (AMD EPYC), summing to 2.0 min.", "Together these used 2.1 vCPU-hours."]}}